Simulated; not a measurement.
{"formula": "ScMoF6", "space_group": "Fm-3m", "property": "band gap", "method": {"name": "HSE06, without phonons or spin–orbit coupling", "program": "dft", "known_error": "In our one test on a magnet of a 4d or 5d metal HSE06's gap was about 2 eV wider than the measured one, and in 44 magnetic insulators of 3d metals it missed by 0.7 eV on average."}, "notes": ["Those differ slightly, which adds to the error of any difference between the runs, and can by itself fail a check.", "Whether the gap is direct is judged in the zone of the magnetic cell, which is twice as large as the crystal's primitive cell and folds its bands.", "Excitations within a partly filled d shell can absorb light far below this gap.", "An atomic sphere holds only a third to three quarters of a 4d or 5d ion's spin.", "The remaining notes are on the crystal's structure and ground state.", "The gap in r²SCAN+U may be too narrow, but a U on Mo or W can also open a gap in a crystal that is really a metal.", "r²SCAN+U can choose the wrong magnetic order, or give one to a crystal that really has none."], "structure": {"cell": {"a": 8.139}, "sites": [["Sc", "4a", 0, 0, 0], ["Mo", "4b", 0.5, 0.5, 0.5], ["F", "24e", 0.2471, 0, 0]], "relaxed_in": "r²SCAN+U (U = 2.7 eV on Mo)", "starting_structure": "a calculated one, made by putting other elements into a structure from the Materials Project or the Crystallography Open Database and relaxing it with the learned potential PET-OMat"}, "values": {"band_gap_eV": 4.01, "gap_type": "indirect", "least_direct_gap_eV": 4.16, "sizes_of_the_largest_moments_within_atomic_spheres_μB": {"Mo": 1.75}}, "ground_state": {"method": "r²SCAN+U", "program": "dft", "energy_above_hull_meV_per_atom": 6, "band_gap_eV": 4.15, "magnetic_order": "antiferromagnetic"}, "run_times": {"this_property": ["HSE06 single point (16 atoms, 32 k-points, spin-polarised): 15 s on 16 vCPUs (AMD EPYC).", "PBEsol+U single point (16 atoms, 8 k-points, spin-polarised): 6 s on 4 vCPUs (AMD EPYC).", "HSE06 single point (16 atoms, 32 k-points, spin-polarised): 73 s on 16 vCPUs (AMD EPYC).", "Together these used 24 vCPU-minutes."]}}